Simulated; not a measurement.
{"formula": "YbOCl", "space_group": "R-3m", "property": "infrared spectrum", "method": {"name": "r²SCAN+rVV10, from the harmonic vibrations at Γ and the Born charges, with those charges from Berry phases, and with the electronic permittivity in HSE06", "program": "dft", "known_error": "In our tests of r²SCAN on 200 measured infrared and Raman lines of 41 crystals, half of the frequencies were within 1.6% and nine in ten within 7%, soft ones worst, but no intensity was compared with a measurement; none of those tests was on a magnet."}, "notes": ["In our tests HSE06's electronic permittivity was 5% below the measured one in MnO, and 7 to 25% below PBEsol+U's in four oxides.", "By symmetry, the optical modes are 3A1g + 3Eg, seen in Raman spectra alone; and 2A2u + 2Eu, seen in infrared spectra alone.", "Only a few kinds of bond are examined in naming a mode's motion, so it may also stretch others.", "The lines are at their harmonic, transverse frequencies. Stability away from Γ wasn't calculated. Intensities are areas, averaged over directions and for a mole of the formula as it's written. A relative one has the largest as 100, and is null where symmetry forbids the line. Brackets give the direction of the field that is absorbed. Only the main shares of the kinetic energy are given.", "The values leave out spin–orbit coupling.", "The remaining notes are on the crystal's structure and ground state.", "r²SCAN binds trivalent Yb too weakly, by about 0.6 eV for each Yb atom beyond its usual error, and divalent YbCl₂ by 0.4, in our tests against measurement. It also puts Yb's filled 4f levels too high, which narrows the gap of a compound of divalent Yb or closes it.", "Beside the open 4f shell of trivalent Ce, Eu or Yb, the gap in r²SCAN+rVV10 usually opens at the 4f levels, and was 4 to 8 times too narrow in our tests on five oxides.", "r²SCAN+rVV10 can choose the wrong magnetic order, or give one to a crystal that really has none."], "caution": "The crystal's structure or ground state is in some doubt; see the notes after the results.", "values": {"infrared_active_lines": 4, "strongest_line_cm-1": 396, "its_intensity_km_per_mol": 820, "total_intensity_km_per_mol": 1188, "highest_polar_longitudinal_frequency_cm-1": 534, "lines": [{"frequency_cm-1": 87, "symmetry": "Eg", "relative_intensity": null, "raman_active": true, "kinetic_energy": "Yb 78%, Cl 19%"}, {"frequency_cm-1": 142, "symmetry": "A1g", "relative_intensity": null, "raman_active": true, "kinetic_energy": "Yb 73%, Cl 26%"}, {"frequency_cm-1": 167, "symmetry": "Eu (⊥ c)", "relative_intensity": 19, "raman_active": false, "kinetic_energy": "Cl 83%, Yb 17%"}, {"frequency_cm-1": 170, "symmetry": "Eg", "relative_intensity": null, "raman_active": true, "kinetic_energy": "Cl 80%, Yb 20%"}, {"frequency_cm-1": 232, "symmetry": "A2u (∥ c)", "relative_intensity": 6, "raman_active": false, "kinetic_energy": "Cl 83%, Yb 17%"}, {"frequency_cm-1": 268, "symmetry": "A1g", "relative_intensity": null, "raman_active": true, "kinetic_energy": "Cl 74%, Yb 26%"}, {"frequency_cm-1": 396, "symmetry": "Eu (⊥ c)", "relative_intensity": 100, "raman_active": false, "kinetic_energy": "O 93%", "motion": "stretches Yb–O"}, {"frequency_cm-1": 457, "symmetry": "Eg", "relative_intensity": null, "raman_active": true, "kinetic_energy": "O 98%", "motion": "stretches Yb–O"}, {"frequency_cm-1": 484, "symmetry": "A2u (∥ c)", "relative_intensity": 20, "raman_active": false, "kinetic_energy": "O 93%", "motion": "stretches Yb–O"}, {"frequency_cm-1": 486, "symmetry": "A1g", "relative_intensity": null, "raman_active": true, "kinetic_energy": "O 99%", "motion": "stretches Yb–O"}]}, "structure": {"cell": {"a": 3.71, "c": 27.546}, "sites": [["Yb", "6c", 0, 0, 0.1157], ["O", "6c", 0, 0, 0.1968], ["Cl", "6c", 0, 0, 0.3872]], "relaxed_in": "r²SCAN+rVV10", "starting_structure": "a calculated one from the Materials Project"}, "ground_state": {"method": "r²SCAN+rVV10", "program": "dft", "energy_above_hull_meV_per_atom": 0, "magnetic_order": "ferromagnetic", "kind_of_order_is_decided_in_this_method": false}, "notes_on_the_results": {"notes": ["The Born charges, as means over directions and each element's atoms, are 3.28 for Yb, −2.18 for O and −1.10 for Cl. A line's dipole needn't follow from the mean Born charges, since their principal values run from 2.54 to 3.65 for Yb and from −2.48 to −1.58 for O.", "The remaining notes are on the crystal's structure and ground state.", "Only estimates put some other structures of this formula higher, so one may still be lower. They rest partly on a stored DFT result in the DFT code's r²SCAN, shifted by a fit to the scale of the DFT code's r²SCAN+rVV10, and partly on a structure that a learned potential relaxed, and DFT didn't.", "The magnetic order is undecided, since the lowest states are too close to rank with confidence.", "The gap depends on the order: in r²SCAN+rVV10 and on the same k-points, another state, with opposed spins and no net moment, has a gap that is 0.08 eV wider."]}, "run_times": {"this_property": ["r²SCAN+rVV10 finite-difference Γ-point phonons with their ground state (6 atoms, 432 k-points, spin-polarised): 3.2 min on 16 vCPUs (AMD EPYC).", "r²SCAN+rVV10 single point with Berry-phase polarisation, 7 runs (6 atoms, 10×10×10 k-mesh, spin-polarised): 33 s to 1.7 min each on 16 vCPUs (AMD EPYC), summing to 9.6 min.", "HSE06 single point (6 atoms, 100 k-points, spin-polarised): 86 s on 16 vCPUs (AMD EPYC).", "HSE06 DFPT permittivity and Born charges with their ground state (6 atoms, 100 k-points, spin-polarised): 4.7 h on 32 vCPUs (Intel Xeon).", "Together these used 155 vCPU-hours."]}}